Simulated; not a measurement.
{"formula": "Ag3NpF8", "space_group": "I4/mmm", "property": "phonon spectrum", "method": {"name": "harmonic phonons by finite displacements in r²SCAN", "program": "Our DFT code for the forces and phonopy 4.13 for the interpolation, with our own scripts for the force constants and sums", "known_error": "In our tests of r²SCAN, 11 of 136 crystals with a measured structure had an imaginary mode, and in 7 crystals whose lowest mode was at 20i to 73i cm⁻¹, VASP's lay within 9 cm⁻¹ of it."}, "notes": ["The force constants are from frozen waves at 4 distinct wavevectors, on a superlattice that is at least 11 Å across. The softest waves were calculated again with more k-points.", "The electrons are smeared by 0.15 eV, which weakens any anomaly that comes from the Fermi surface.", "The zone's boundary is listed only where a wave doubles the cell.", "The k-points can move a metal's low modes far: in our tests a denser mesh raised one by half in one metal, and made a large imaginary one real in another.", "The dispersion's lines are in the reciprocal axes of the conventional cell, and run from Γ up to the wave that doubles the primitive cell. A point with * is interpolated, which is least sure for the lowest branches, and can make a real mode imaginary. A mode with * that lies below the lowest calculated one may be the interpolation's own error.", "A negative frequency is an imaginary one.", "Wavevectors q are in the reciprocal axes of the conventional cell.", "The vibrations are calculated without spin–orbit coupling, which can shift them with such heavy atoms.", "We haven't tested the vibrations of any compound of Np, Pu, Am or Cm against measurement.", "The remaining notes are on the crystal's structure and ground state.", "A partly filled 5f shell has several states in r²SCAN, and a calculation can end in one that is up to 0.1 eV per atom above the lowest, with another gap and another ranking of the magnetic orders.", "The ground state's moments on neptunium are the spins alone, without the orbital moments that spin–orbit coupling brings. The real moments on neptunium, and their order, may be quite different, or they may vanish.", "Without a U, r²SCAN can turn an insulating oxide or halide with moments into a metal.", "r²SCAN can give a metal moments that are too large, or that the real one lacks, and can choose the wrong order."], "caution": "Some of these results are doubtful; see the notes after them.", "values": {"has_imaginary_modes": true, "most_imaginary_frequency_cm-1": -58, "most_imaginary_at": "q = (0, 0, 1)", "highest_frequency_cm-1": 386, "optical_frequencies_at_gamma_cm-1": [-58, 37, 37, 68, 87, 87, 87, 90, 99, 108, 108, 128, 128, 139, 161, 191, 191, 223, 223, 228, 269, 275, 275, 277, 280, 295, 311, 312, 312, 337, 337, 362, 386], "frequencies_at_zone_boundary_cm-1": {"q = (0, 0, 1)": [-58, 6, 6, 34, 34, 65, 66, 83, 83, 83, 87, 87, 94, 97, 118, 129, 129, 164, 171, 171, 206, 206, 238, 259, 286, 286, 291, 291, 295, 295, 296, 301, 362, 362, 369, 373], "q = (1/2, 0, 1/2)": [14, 33, 40, 43, 46, 77, 80, 81, 85, 98, 101, 106, 111, 112, 122, 128, 138, 177, 201, 210, 213, 214, 237, 256, 269, 277, 283, 288, 291, 299, 311, 327, 333, 335, 364, 366], "q = (1/2, 1/2, 0)": [43, 44, 56, 57, 59, 61, 63, 72, 91, 100, 106, 111, 126, 128, 138, 141, 145, 200, 201, 209, 219, 226, 243, 260, 277, 278, 278, 279, 286, 291, 309, 316, 339, 341, 342, 353]}, "dispersion_cm-1": {"(ζ, 0, 0)": {"ζ = 0": [-58, 0, 0, 0, 37, 37, 68, 87, 87, 87, 90, 99, 108, 108, 128, 128, 139, 161, 191, 191, 223, 223, 228, 269, 275, 275, 277, 280, 295, 311, 312, 312, 337, 337, 362, 386], "ζ = 1/2*": [8, 36, 37, 42, 50, 71, 75, 87, 87, 94, 104, 108, 109, 114, 115, 127, 142, 176, 201, 209, 214, 216, 236, 259, 269, 276, 281, 288, 291, 301, 309, 327, 328, 344, 354, 371], "ζ = 1": [-58, 6, 6, 34, 34, 65, 66, 83, 83, 83, 87, 87, 94, 97, 118, 129, 129, 164, 171, 171, 206, 206, 238, 259, 286, 286, 291, 291, 295, 295, 296, 301, 362, 362, 369, 373]}, "(ζ, ζ, 0)": {"ζ = 0": [-58, 0, 0, 0, 37, 37, 68, 87, 87, 87, 90, 99, 108, 108, 128, 128, 139, 161, 191, 191, 223, 223, 228, 269, 275, 275, 277, 280, 295, 311, 312, 312, 337, 337, 362, 386], "ζ = 1/4*": [-18, 26, 40, 47, 63, 66, 74, 76, 92, 102, 102, 109, 110, 113, 120, 134, 140, 193, 195, 198, 214, 218, 232, 264, 271, 277, 278, 293, 294, 300, 307, 327, 327, 342, 342, 375], "ζ = 1/2": [43, 44, 56, 57, 59, 61, 63, 72, 91, 100, 106, 111, 126, 128, 138, 141, 145, 200, 201, 209, 219, 226, 243, 260, 277, 278, 278, 279, 286, 291, 309, 316, 339, 341, 342, 353]}, "(0, 0, ζ)": {"ζ = 0": [-58, 0, 0, 0, 37, 37, 68, 87, 87, 87, 90, 99, 108, 108, 128, 128, 139, 161, 191, 191, 223, 223, 228, 269, 275, 275, 277, 280, 295, 311, 312, 312, 337, 337, 362, 386], "ζ = 1/2*": [-60, 10, 10, 38, 38, 55, 70, 77, 87, 87, 88, 97, 97, 98, 131, 131, 133, 163, 176, 176, 218, 218, 233, 263, 276, 276, 284, 288, 293, 305, 305, 307, 352, 352, 364, 381], "ζ = 1": [-58, 6, 6, 34, 34, 65, 66, 83, 83, 83, 87, 87, 94, 97, 118, 129, 129, 164, 171, 171, 206, 206, 238, 259, 286, 286, 291, 291, 295, 295, 296, 301, 362, 362, 369, 373]}}, "density_of_states": {"bin_width_cm-1": 20, "percent_of_modes": [1, 4, 8, 7, 8, 9, 8, 1, 2, 4, 8, 4, 0, 9, 10, 5, 3, 6, 3, 0], "percent_imaginary": 1.1}, "mean_frequency_cm-1": null, "zero_point_energy_meV_per_atom": null, "vibrational_entropy_J_per_K_mol_atoms": null, "isochoric_heat_capacity_J_per_K_mol_atoms": null}, "structure": {"cell": {"a": 5.578, "c": 11.17}, "sites": [["Ag", "2a", 0, 0, 0], ["Ag", "4d", 0, 0.5, 0.25], ["Np", "2b", 0, 0, 0.5], ["F", "16m", 0.2313, 0.2313, 0.3849]], "relaxed_in": "r²SCAN", "starting_structure": "a calculated one, made by putting other elements into a structure from the Materials Project or the Crystallography Open Database and relaxing it with the learned potential PET-OMat"}, "ground_state": {"method": "r²SCAN", "program": "our DFT code", "energy_above_hull_meV_per_atom": 0, "magnetic_order": "ferromagnetic"}, "notes_on_the_results": {"notes": ["There are imaginary modes at 2 of the 4 wavevectors that were calculated. The lowest calculated mode is 58i cm⁻¹ at the zone-boundary point q = (0, 0, 1). It has 100% of its kinetic energy on F, and moves the atoms mostly perpendicular to c. F moves furthest. So in r²SCAN the crystal would distort at 0 K, but that functional can invent such a mode in a magnetic metal. In our test it gave a stable ferromagnet (hcp Co) a mode of about 250i cm⁻¹ in two codes, where PBEsol has a real one at 266 cm⁻¹.", "The sums over the modes don't count as values, since they need every mode to be real. With every imaginary mode, which is 1.1% of all, taken as a real one of the same size, the sums over the zone give a mean frequency of 185 cm⁻¹, a zero-point energy of 34.5 meV per atom, and at 298 K an entropy of 34.5 and a heat capacity of 22.9 J/(K·mol of atoms). The lowest gap in the spectrum runs from 145 to 161 cm⁻¹.", "It's calculated as a metal, without LO–TO splitting, so if the real crystal has a gap, the top of each band of modes may be too low.", "The forces are those of its calculated ferromagnetic order at 0 K.", "The remaining notes are on the crystal's structure and ground state.", "The ground state's Fermi level lies about 0.2 eV below a gap of about 1.2 eV, with 1 hole between them for every 12 atoms. r²SCAN puts the filled 5f levels of neptunium too high and the empty ones too low, which can close a gap, and then makes its magnetic order unreliable."]}, "run_times": {"this_property": ["Our DFT code, r²SCAN single point, 64 runs (spin-polarised): from 33 s (12 atoms, 8×8×8 k-mesh) to 57 min (24 atoms, 512 k-points) on 16 vCPUs, summing to 14 h.", "phonopy, phonon spectrum and thermal properties from given force constants (12 atoms): 3 s on 4 vCPUs (AMD EPYC).", "phonopy, phonon density of states from given force constants (12 atoms): 2 s on 4 vCPUs (AMD EPYC).", "phonopy, phonon dispersion from given force constants (12 atoms): 2 s on 4 vCPUs (AMD EPYC).", "Together these used 221 vCPU-hours."]}}